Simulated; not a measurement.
{"material": "amorphous Y₀.₈Si₀.₂O₁.₆ on InGaSb₂", "family": "amorphous insulators on silicon, germanium and other cubic channels", "design": {"channel": "InGaSb2", "host": "Y", "guest": "Si", "share": 0.2, "nitrogen": 0}, "what": "band alignment of amorphous Y₀.₈Si₀.₂O₁.₆ and InGaSb₂(001), as the mean of 10 stacks", "method": "A stack is periodic, with two abrupt interfaces on InGaSb₂(001), and has no native oxide, interlayer, hydrogen or fixed charge. Both of the channel's faces end in Ga and In. The insulator has just enough extra anions to take the electrons of the faces' cut bonds. The channel is an unstrained, ordered cell of eight atoms, and not a random alloy. The insulator was melted and quenched between the faces by the learned potential PET-MAD, with every mass set to 25 u, under restraints that keep the channel whole, its back bonds free of anions, the anions apart and the film unpolarised. Then r²SCAN relaxed it for up to about eight steps at one k-point, with the channel's inner planes held, and lined up the two sides by the potentials at their atoms. The insulator's edges are medians over 6 cells of the glass alone, which PET-MAD quenched and r²SCAN relaxed. They are from PBE0 with 1/ε∞ of exact exchange, in one snapshot of PET-MAD's zero-point and 300 K vibrations. The channel's edges are HSE06's at r²SCAN's lattice, with the valence edge raised as spin–orbit coupling raises r²SCAN's. The code is our DFT code, but for the channel's lattice and spin–orbit shift and the glass's ε∞, which are VASP's. The optical permittivity is from r²SCAN in VASP.", "check_against_measurements": {"summary": "This method failed its check, against internal photoemission from one group on 12 channels and photoemission from seven groups on silicon. Between channels, a change in the insulator's conduction edge over the channel's valence edge was 0.68 eV off (root mean square), where 0.5 was allowed and predicting no change gives 0.70. A change of insulator was 0.69 eV off for electrons, against 0.64, and 0.87 for holes, against 0.92. Without silica, both were about twice as far off as predicting no change. Against internal photoemission, the conduction edges of insulators other than silica lay 0.5 eV too low on silicon, on average, and 0.5 eV too high on germanium. Barriers for holes were 0.7 eV too high on average, and Al₂O₃'s and HfO₂'s on silicon 0.9 to 2.3 eV too high. Nine of the alloy channels weren't compared, SiGe among them. The channel's gap, which the barrier for electrons subtracts, is unchecked, as are the density, the permittivity and the bonds.", "properties": {}}, "caveats": ["The potential feels no long-range field, and it sets where the ions near the interface end up, and so the interface's dipole. Melting eight pairs again in r²SCAN moved their mean barriers by up to 0.7 eV, and the standard errors leave that out.", "A stack has a gap if r²SCAN gives it over 0.3 eV at its one k-point. The others are averaged in, and the mean is unsound if they are the majority.", "By our own rule, a cell is partly crystallised if its cations' strongest Bragg peak is over half a perfect crystal's. Glassy ones have 0.15 to 0.4 of it, and some lie between.", "The hybrid's gaps of these glasses can miss those of real films by about 2 eV either way. Silica's is 9.9 eV against a measured 8.9 (Afanas'ev and Stesmans, 2000)."], "caution": "Some of these results are doubtful; see the notes after them.", "percent_of_stacks_with_a_gap": 100.0, "channel_gap_ev": 0.12, "values": {"electron_barrier_ev": 3.152, "hole_barrier_ev": 2.999, "insulator_gap_ev": 6.27, "density_g_cm3": 4.62, "optical_permittivity": 3.504}, "standard_errors_of_sampling": {"electron_barrier_ev": 0.139, "hole_barrier_ev": 0.101, "insulator_gap_ev": 0.09, "density_g_cm3": 0.052, "optical_permittivity": 0.036}, "standard_deviation_between_stacks_ev": 0.217, "with_the_glass_edges_from": {"r2scan": {"electron_barrier_ev": 2.431, "hole_barrier_ev": 1.808}, "hse06": {"electron_barrier_ev": 2.718, "hole_barrier_ev": 2.54}, "dielectric_dependent_pbe0_at_rest": {"electron_barrier_ev": 3.174, "hole_barrier_ev": 3.128}}, "partly_crystallised_but_counted_with_the_rest": {"stacks": "0 of 10", "cells_of_the_glass": "0 of 6"}, "definitions": "The barrier for holes is the channel's valence edge less the insulator's, and that for electrons is the insulator's conduction edge less the channel's. By our own rule, the glass's valence edge passes over one filled level for every 20 anions, which in oxides usually puts it 0.2 to 0.7 eV under the highest, and with nitrogen can put it further. Its conduction edge passes over up to as many empty levels that are spread over fewer than ten atoms.", "notes_on_the_results": {"caveats": ["The channel has next to no gap in this calculation, and any that the real one has would lower the barrier for electrons."]}, "run_times": ["r²SCAN and HSE06 on the channel's crystal in our DFT code (8 atoms): 296 s on 16 vCPUs (Intel Xeon).", "melt, quench and vibrations of the glass with PET-MAD, 6 runs (104 atoms): 2,905 to 3,006 s each on 4 vCPUs (AMD EPYC).", "r²SCAN relaxation of the glass in our DFT code, 6 runs (104 atoms): 149 to 583 s each on 16 vCPUs (AMD EPYC, Intel Xeon).", "levels of the glass in our DFT code, once with HSE06 and twice with dielectric-dependent PBE0, 6 runs (104 atoms): 224 to 432 s each on 16 vCPUs (AMD EPYC, Intel Xeon).", "melt and quench of the insulator on the channel with PET-MAD, 10 runs (269 atoms): 813 to 1,860 s each on 16 vCPUs (AMD EPYC).", "r²SCAN relaxation of the stack in our DFT code, 10 runs (269 atoms): 345 to 575 s each on 16 vCPUs (AMD EPYC, Intel Xeon)."]}